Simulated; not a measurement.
{"material": "amorphous SiO₂/largely crystalline HfO₂ with an oxide layer of 75% Sr and 25% La", "family": "dipole layers between amorphous silica and largely crystalline hafnia", "design": {"dopant": "La", "codopant": "Sr", "share": 75}, "added_cations_1e14_per_cm2": {"La": 1.81, "Sr": 5.44}, "method": "Learned potentials made this structure. NEP89 quenched the two films, and PET-MAD relaxed them, and then, with every mass set to 25 u, melted the middle of the stack at 5000 K, held it at 3200 K for 4.5 ps, cooled it to 1400 K in 9 ps and then to 100 K, and relaxed it. r²SCAN at 500 eV (PAW, Γ point, dipole correction) then relaxed it for up to 12 steps, towards 0.12 eV/Å. Atoms tagged 0 stayed where the potentials put them, and those tagged 2 moved as one body. The undoped stacks' and crystalline oxides' values were calculated beforehand in the DFT code, with the same PAW files. A threshold shift is the vacuum step of a blank, which is the same stack with a layer of HfO₂, less this stack's.", "check_against_measurements": "This method missed its check: for six elements, differences between mean shifts were 0.32 V off, where 0.25 was allowed and predicting no change gives 0.44. That supports a large change's direction, and not its size. The other quantities are unchecked. Measured with Sr alone, in other stacks: the most negative of five caps of unknown dose (Kirsch et al., Applied Physics Letters, 2008), whose shifts were 0.25 to 0.6 V in size (Sivasubramani et al., VLSI Symposium 2007).", "limits": "There is no silicon channel, gate metal or fixed charge, and the layer was put at the interface by hand. The potentials have no explicit long-range electrostatics. PET-MAD's energies favour large dipoles more than r²SCAN's do, so it probably exaggerates differences between layers. The slab's free faces can set its gap. The melt's height is fixed by an assumed volume for each oxide, which the added thickness mostly repeats.", "note": "This is one small glass. Its step scatters from glass to glass by 0.6 to 1.2 V, depending on the layer, so only the mean of many is a prediction. A state's shares are as the DFT code divides it among the atoms, and another division would give other shares.", "zero_of_the_shifts": "The blank only adds HfO₂ to HfO₂, which should shift nothing, yet its vacuum step lies 0.26 ± 0.05 V from that of the stack with no layer, for an unknown cause. So the zero of these shifts is unsure by about that much, and those from the blank were mostly more negative than the measured ones.", "threshold_shift_of_all_cells_V": {"mean": -1.017, "standard_error": 0.077, "cells": 128, "mean_from_the_stack_with_no_layer": -0.752}, "r2SCAN": {"vacuum_step_hafnia_less_silica_eV": 0.752, "slab_gap_eV": 3.154, "highest_filled_state_shares": {"O": 0.95, "Si": 0.0, "Hf": 0.04, "Sr": 0.0, "La": 0.0}, "lowest_empty_state_shares": {"O": 0.3, "Si": 0.03, "Hf": 0.03, "Sr": 0.06, "La": 0.58}, "threshold_shift_V": -2.345, "largest_force_left_eV_per_angstrom": 0.802, "dopants": {"La": {"effective_coordination_number": 4.41, "oxygen_bond_angstrom": 2.379, "share_of_its_oxygens_on_Si": 0.56, "share_of_its_oxygens_on_Hf": 0.33}, "Sr": {"effective_coordination_number": 5.35, "oxygen_bond_angstrom": 2.501, "share_of_its_oxygens_on_Si": 0.44, "share_of_its_oxygens_on_Hf": 0.56}}, "Si_O_Si_bridges": 44, "oxygens_on_one_Si": 8, "O_O_bonds": 0}, "structure_from_the_learned_potentials": {"cell_angstrom": [10.5, 10.5, 29.0], "elements": "O O O Si O O Si O O Si Si Si O O Si Si O Si O Si O Si Si Si O O Si O Si O O O Si Si O O Si O O Si O O Si O O O O O O O O O O Si O Si Si O O Si O O O O O O O O Si O O O O O O O Hf Hf Hf Hf Hf Hf O Hf O Hf O O O O Hf O Hf O O O Hf O O Hf O O O O O O Hf Hf O O O O Hf Hf O O O O O O O O O O Hf O O O O O Hf Hf Hf Hf O Hf O Hf O O O O O Hf O Sr O Sr Sr O O Sr La O La O O O O Sr Sr", "tags": "10010000100000111011110111110010001010000100001011110011000110000111010121122221211111121222112222112211111121212121211121222121221122221212122111111111111111111", "positions_angstrom": [[1.568, 10.239, 12.869], [1.394, 6.51, 7.38], [8.62, 4.161, 5.122], [1.158, 7.073, 10.95], [8.257, 10.079, 8.662], [5.277, 7.773, 5.594], [3.845, 8.242, 6.162], [9.301, 0.424, 6.56], [4.037, 9.969, 11.904], [4.896, 7.31, 8.873], [1.675, 0.043, 8.748], [8.517, 4.153, 8.25], [9.757, 8.275, 7.294], [2.667, 0.768, 7.711], [7.973, 10.165, 10.288], [7.022, 2.304, 11.047], [5.649, 1.986, 11.906], [6.628, 7.547, 6.448], [4.306, 5.972, 9.58], [2.44, 9.832, 11.592], [4.031, 2.035, 9.83], [8.931, 7.692, 12.208], [4.367, 3.67, 6.165], [5.384, 9.182, 11.392], [7.61, 3.644, 11.765], [10.117, 4.459, 11.712], [8.672, 4.801, 11.224], [2.165, 8.318, 11.116], [2.022, 5.938, 5.997], [6.277, 7.185, 8.015], [6.39, 10.169, 10.582], [3.202, 4.806, 6.03], [3.911, 0.792, 6.7], [8.727, 9.536, 7.212], [6.526, 2.582, 9.518], [3.847, 7.892, 7.766], [1.337, 10.133, 14.556], [3.892, 2.138, 5.742], [4.679, 3.568, 7.754], [0.535, 7.675, 8.1], [0.061, 2.708, 6.291], [8.537, 7.763, 13.764], [7.195, 4.681, 5.793], [7.486, 8.92, 6.38], [1.434, 8.998, 8.344], [0.747, 5.16, 5.28], [8.269, 1.735, 18.125], [3.81, 9.864, 5.919], [0.275, 7.078, 9.596], [8.259, 1.175, 10.972], [4.981, 8.244, 10.162], [3.019, 2.058, 12.405], [7.202, 4.192, 7.33], [10.064, 4.243, 5.942], [8.076, 6.289, 11.783], [3.817, 5.646, 11.116], [5.148, 2.332, 8.683], [7.341, 6.294, 5.731], [0.371, 0.977, 8.547], [4.121, 2.522, 11.376], [2.004, 0.229, 10.318], [2.702, 7.331, 5.408], [9.688, 4.899, 7.393], [8.979, 2.593, 8.367], [5.714, 4.137, 5.315], [2.164, 5.818, 11.202], [4.222, 4.116, 11.323], [8.367, 4.905, 9.64], [9.943, 1.676, 7.415], [4.55, 6.381, 12.35], [5.21, 1.019, 7.696], [6.068, 8.62, 12.726], [9.968, 0.911, 23.878], [8.162, 6.997, 18.084], [9.958, 1.938, 20.12], [1.218, 3.304, 21.862], [2.971, 4.722, 22.343], [1.218, 2.059, 23.45], [8.224, 7.304, 23.453], [10.028, 5.748, 18.348], [6.47, 4.723, 22.342], [8.241, 3.128, 19.74], [6.311, 5.237, 16.177], [8.203, 8.294, 19.743], [5.076, 9.66, 18.163], [6.552, 0.488, 18.592], [6.478, 4.506, 20.091], [8.23, 8.553, 21.87], [6.54, 9.743, 20.24], [1.22, 5.832, 22.062], [9.971, 9.968, 22.356], [1.222, 8.554, 21.87], [1.232, 3.033, 19.696], [1.332, 4.365, 18.118], [9.974, 8.6, 23.832], [2.97, 8.602, 23.826], [8.22, 2.057, 23.448], [2.968, 3.354, 23.818], [2.973, 7.165, 20.099], [6.483, 5.811, 18.401], [9.969, 3.353, 23.823], [4.719, 0.584, 22.059], [9.957, 7.204, 19.849], [9.898, 5.917, 16.338], [3.0, 2.004, 19.658], [0.734, 9.541, 18.091], [4.709, 8.38, 19.712], [2.969, 5.781, 18.689], [4.722, 5.836, 22.055], [6.461, 7.214, 19.937], [6.467, 3.353, 23.814], [5.163, 1.904, 17.833], [2.968, 9.97, 22.352], [5.284, 3.437, 16.386], [2.975, 6.159, 23.871], [8.246, 9.707, 18.187], [8.222, 0.58, 22.064], [10.001, 4.461, 20.114], [2.96, 4.463, 20.233], [9.931, 9.711, 20.277], [2.969, 0.914, 23.874], [3.678, 3.19, 15.352], [1.217, 0.582, 22.065], [4.717, 3.31, 21.859], [6.469, 9.971, 22.351], [6.473, 1.93, 20.031], [6.471, 6.16, 23.87], [8.243, 4.438, 18.18], [8.225, 3.304, 21.862], [8.222, 5.833, 22.059], [9.9, 0.501, 18.697], [4.709, 3.018, 19.727], [4.718, 2.06, 23.444], [4.723, 7.306, 23.449], [9.97, 6.158, 23.875], [9.971, 4.719, 22.347], [4.615, 4.396, 18.197], [1.221, 7.305, 23.454], [0.858, 1.748, 18.011], [6.472, 8.602, 23.823], [2.94, 9.627, 20.11], [4.721, 8.558, 21.867], [6.467, 0.913, 23.872], [1.217, 8.356, 19.714], [1.336, 6.907, 18.177], [8.549, 3.671, 15.885], [0.022, 7.264, 12.119], [4.647, 1.097, 14.114], [9.5, 8.404, 16.287], [4.655, 6.896, 18.197], [2.67, 0.259, 15.304], [2.962, 0.256, 17.901], [6.32, 6.589, 13.638], [0.211, 0.789, 14.795], [1.523, 2.6, 15.919], [8.687, 8.951, 11.156], [0.232, 3.703, 14.554], [0.96, 8.609, 14.888], [6.504, 2.414, 15.286], [0.606, 6.105, 14.309], [0.495, 2.317, 12.518]]}, "structure_after_r2SCAN": {"cell_angstrom": [10.5, 10.5, 29.0], "elements": "O O O Si O O Si O O Si Si Si O O Si Si O Si O Si O Si Si Si O O Si O Si O O O Si Si O O Si O O Si O O Si O O O O O O O O O O Si O Si Si O O Si O O O O O O O O Si O O O O O O O Hf Hf Hf Hf Hf Hf O Hf O Hf O O O O Hf O Hf O O O Hf O O Hf O O O O O O Hf Hf O O O O Hf Hf O O O O O O O O O O Hf O O O O O Hf Hf Hf Hf O Hf O Hf O O O O O Hf O Sr O Sr Sr O O Sr La O La O O O O Sr Sr", "tags": "10010000100000111011110111110010001010000100001011110011000110000111010121122221211111121222112222112211111121212121211121222121221122221212122111111111111111111", "positions_angstrom": [[1.486, 10.227, 12.811], [1.394, 6.51, 7.38], [8.62, 4.161, 5.122], [1.163, 7.101, 10.927], [8.257, 10.079, 8.662], [5.277, 7.773, 5.594], [3.845, 8.242, 6.162], [9.301, 0.424, 6.56], [4.01, 10.019, 11.75], [4.896, 7.31, 8.873], [1.675, 0.043, 8.748], [8.517, 4.153, 8.25], [9.757, 8.275, 7.294], [2.667, 0.768, 7.711], [7.955, 10.171, 10.269], [7.068, 2.332, 11.004], [5.711, 2.004, 11.867], [6.628, 7.547, 6.448], [4.311, 5.966, 9.568], [2.412, 9.853, 11.562], [4.055, 2.051, 9.843], [8.944, 7.707, 12.146], [4.367, 3.67, 6.165], [5.372, 9.229, 11.34], [7.707, 3.65, 11.693], [10.186, 4.563, 11.446], [8.676, 4.876, 11.15], [2.158, 8.36, 10.994], [2.022, 5.938, 5.997], [6.277, 7.185, 8.015], [6.364, 10.209, 10.49], [3.202, 4.806, 6.03], [3.911, 0.792, 6.7], [8.727, 9.536, 7.212], [6.549, 2.597, 9.475], [3.847, 7.892, 7.766], [1.742, 9.692, 14.446], [3.892, 2.138, 5.742], [4.679, 3.568, 7.754], [0.535, 7.675, 8.1], [0.061, 2.708, 6.291], [8.49, 7.935, 13.656], [7.195, 4.681, 5.793], [7.486, 8.92, 6.38], [1.434, 8.998, 8.344], [0.747, 5.16, 5.28], [9.07, 1.452, 17.283], [3.81, 9.864, 5.919], [0.268, 7.059, 9.573], [8.28, 1.176, 10.924], [5.021, 8.227, 10.153], [3.027, 1.99, 12.355], [7.202, 4.192, 7.33], [10.064, 4.243, 5.942], [8.093, 6.314, 11.765], [3.868, 5.658, 11.129], [5.148, 2.332, 8.683], [7.341, 6.294, 5.731], [0.371, 0.977, 8.547], [4.166, 2.512, 11.416], [1.93, 0.289, 10.314], [2.702, 7.331, 5.408], [9.688, 4.899, 7.393], [8.979, 2.593, 8.367], [5.714, 4.137, 5.315], [2.196, 5.865, 11.222], [4.198, 4.113, 11.349], [8.286, 4.973, 9.58], [9.943, 1.676, 7.415], [4.606, 6.409, 12.332], [5.21, 1.019, 7.696], [6.044, 8.856, 12.725], [10.79, 0.653, 23.084], [8.944, 6.696, 17.359], [10.784, 1.633, 19.211], [2.04, 3.046, 21.068], [3.793, 4.463, 21.549], [2.04, 1.8, 22.656], [9.046, 7.045, 22.659], [10.824, 5.458, 17.605], [7.292, 4.464, 21.548], [9.076, 2.789, 18.956], [6.976, 4.966, 15.341], [9.031, 8.052, 18.985], [5.932, 9.36, 17.301], [7.389, 0.206, 17.79], [7.269, 4.224, 19.373], [9.052, 8.294, 21.076], [7.339, 9.472, 19.432], [2.042, 5.574, 21.268], [10.793, 9.709, 21.562], [2.044, 8.295, 21.076], [2.06, 2.76, 18.905], [2.2, 4.069, 17.285], [10.796, 8.342, 23.038], [3.792, 8.343, 23.032], [9.042, 1.798, 22.654], [3.79, 3.096, 23.024], [3.83, 6.895, 19.266], [7.28, 5.52, 17.761], [10.791, 3.094, 23.029], [5.541, 0.325, 21.265], [10.758, 6.932, 19.08], [10.608, 5.503, 15.629], [3.834, 1.744, 19.004], [1.72, 9.236, 17.412], [5.531, 8.119, 18.906], [3.786, 5.494, 17.882], [5.543, 5.578, 21.261], [7.248, 6.936, 19.194], [7.289, 3.095, 23.02], [5.919, 1.604, 17.095], [3.79, 9.712, 21.558], [6.02, 3.123, 15.676], [3.796, 5.901, 23.077], [9.044, 9.405, 17.394], [9.044, 0.321, 21.27], [10.827, 4.17, 19.296], [3.778, 4.215, 19.431], [10.714, 9.467, 19.434], [3.791, 0.655, 23.08], [4.406, 2.835, 14.716], [2.039, 0.323, 21.271], [5.539, 3.051, 21.065], [7.291, 9.712, 21.557], [7.311, 1.646, 19.238], [7.293, 5.901, 23.076], [8.953, 4.145, 17.44], [9.047, 3.046, 21.068], [9.044, 5.574, 21.265], [10.789, 0.187, 17.72], [5.54, 2.739, 18.996], [5.54, 1.801, 22.65], [5.545, 7.047, 22.655], [10.792, 5.899, 23.081], [10.793, 4.461, 21.553], [5.487, 4.127, 17.457], [2.043, 7.046, 22.66], [1.804, 1.492, 17.251], [7.294, 8.343, 23.029], [3.821, 9.348, 19.364], [5.543, 8.3, 21.073], [7.289, 0.654, 23.078], [2.041, 8.051, 18.955], [2.118, 6.577, 17.43], [9.222, 3.331, 15.171], [0.033, 7.288, 12.091], [5.42, 0.454, 13.893], [9.991, 8.055, 15.575], [5.483, 6.631, 17.32], [3.178, -0.091, 14.807], [3.806, 0.052, 17.298], [6.364, 6.725, 13.853], [0.556, -0.052, 15.27], [2.21, 2.259, 15.102], [8.699, 8.958, 11.081], [0.714, 3.191, 13.817], [1.671, 8.094, 14.395], [7.202, 2.003, 14.633], [1.391, 5.684, 13.775], [0.665, 2.335, 11.651]]}, "run_times": ["melt and quench of 2 cells with the learned potential PET-MAD, 64 runs (161 atoms): 2,054 to 5,359 s each on 4 vCPUs (AMD EPYC, Intel Xeon).", "r²SCAN relaxation, 128 runs (161 atoms): 134 to 1,491 s each on 16 vCPUs (AMD EPYC, Intel Xeon).", "HSE06 single point, 4 runs (161 atoms): 350 to 534 s each on 16 vCPUs (AMD EPYC)."]}